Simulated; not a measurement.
{"series": "on α-cristobalite SiO₂(101) with 4.9 single silanols per nm²: first SnL₄ binds at O–H and loses L as HL; and in this step H₂O replaces the grafted group's L with OH, releasing HL", "what_changes": "the ligand L", "about": "These values are gathered from the members' own records, and the series may have further members that aren't given here. A pair of members is compared in the methods that have both. The methods disagree on it if two put it in opposite orders, each by more than any stated margin, and it's otherwise too close to tell if one is within that margin. Signs are counted likewise. A percentage is null where the mean size is within the margin. Agreement between methods doesn't show that they're right.", "quantities": [{"quantity": "the barrier from the lowest earlier minimum on the surface to the saddle, in eV", "methods_and_checks": [{"for": ["Br", "Cl", "I", "Me"], "about": "Plane-wave PAW DFT on slabs in VASP 6.6.1, with no zero-point terms. A learned potential proposed the structures, r²SCAN+rVV10 converged them, and any other method is a single point on those. This sort of step missed our check against measurements. Against 4 measured apparent activation energies, of silanes with silica's OH and of water with Al–CH₃, with zero-point terms added, r²SCAN+rVV10 was off by 0.27 eV on average (31% of their mean size), and too low in 2. On the same structures the error was 0.26 eV (30%) in HSE06-D3(BJ), 0.28 eV (33%) in rev-vdW-DF2, 0.48 eV (56%) in RPBE. Of 5 differences over 0.3 eV between those cases, r²SCAN+rVV10 had the right sign in 3, and was off by 0.45 eV (55%) on average. One reference was measured in supercritical CO₂, and one is our slope through two measured rates. No barrier of a metal precursor, or on a nitride, was checked. As a rough test of energies, one molecule's ligand exchanges in r²SCAN+rVV10 released this share of a whole cycle's measured heat, which includes the film's condensation: 72% for Al₂O₃. These checks, and any counts of repeated searches, are from calculations in our DFT code, another code. On our DFT code's structures for 81 cases, VASP's barriers and energies differed from that code's by a mean 0.016 eV in r²SCAN+rVV10 (1.4% of their mean size), by 0.009 eV or less in HSE06-D3(BJ) and RPBE (under 1%), and by 0.031 eV in rev-vdW-DF2 (3%). In the 38 quickest of 64 cases that were repeated whole, r²SCAN+rVV10's values differed by a median 0.013 eV (1%). But three of those searches ended with another path or site, and had values up to fourfold, or 1.5 eV, apart. RPBE has no dispersion term, so can put a state that dispersion binds, as it does a large adsorbed molecule, far too high. The methods' agreement is therefore also counted without it. A value “on a cluster” is a hybrid's on the slab, corrected to the named method on a cluster that is cut from it, and so isn't independent of that hybrid's."}, {"for": ["OMe"], "about": "Plane-wave PAW DFT on slabs in VASP 6.6.1, with no zero-point terms. A learned potential proposed the structures, r²SCAN+rVV10 converged them, and any other method is a single point on those. This sort of step missed our check against measurements. Against 4 measured apparent activation energies, of silanes with silica's OH and of water with Al–CH₃, with zero-point terms added, r²SCAN+rVV10 was off by 0.27 eV on average (31% of their mean size), and too low in 2. On the same structures the error was 0.26 eV (30%) in HSE06-D3(BJ), 0.28 eV (33%) in rev-vdW-DF2, 0.48 eV (56%) in RPBE. Of 5 differences over 0.3 eV between those cases, r²SCAN+rVV10 had the right sign in 3, and was off by 0.45 eV (55%) on average. One reference was measured in supercritical CO₂, and one is our slope through two measured rates. No barrier of a metal precursor, or on a nitride, was checked. As a rough test of energies, one molecule's ligand exchanges in r²SCAN+rVV10 released this share of a whole cycle's measured heat, which includes the film's condensation: 72% for Al₂O₃. These checks, and any counts of repeated searches, are from calculations in our DFT code, another code. On our DFT code's structures for 81 cases, VASP's barriers and energies differed from that code's by a mean 0.016 eV in r²SCAN+rVV10 (1.4% of their mean size), by 0.009 eV or less in HSE06-D3(BJ) and RPBE (under 1%), and by 0.031 eV in rev-vdW-DF2 (3%). In the 38 quickest of 64 cases that were repeated whole, r²SCAN+rVV10's values differed by a median 0.013 eV (1%). But three of those searches ended with another path or site, and had values up to fourfold, or 1.5 eV, apart. RPBE has no dispersion term, so can put a state that dispersion binds, as it does a large adsorbed molecule, far too high. The methods' agreement is therefore also counted without it."}], "members": [{"member": "Br", "r²SCAN+rVV10": 1.15, "CCSD(T) on a cluster": 1.26, "HSE06-D3(BJ)": 1.15, "rev-vdW-DF2": 1.06, "RPBE": 1.05, "ωB97M-V on a cluster": 1.29}, {"member": "Cl", "r²SCAN+rVV10": 1.01, "CCSD(T) on a cluster": 1.05, "HSE06-D3(BJ)": 1.01, "rev-vdW-DF2": 0.91, "RPBE": 0.9, "ωB97M-V on a cluster": 1.1}, {"member": "I", "note": "Its own record lists a doubt. Its saddle is very loose, or another motion's.", "r²SCAN+rVV10": 1.14, "CCSD(T) on a cluster": 1.26, "HSE06-D3(BJ)": 1.15, "rev-vdW-DF2": 1.06, "RPBE": 1.05, "ωB97M-V on a cluster": 1.24}, {"member": "Me", "r²SCAN+rVV10": 1.55, "CCSD(T) on a cluster": 1.81, "HSE06-D3(BJ)": 1.69, "rev-vdW-DF2": 1.53, "RPBE": 1.43, "ωB97M-V on a cluster": 1.74}, {"member": "OMe", "r²SCAN+rVV10": 0.35, "HSE06-D3(BJ)": 0.43, "rev-vdW-DF2": 0.38, "RPBE": 0.42}], "agreement": {"margin": 0.03, "all methods but CCSD(T) on a cluster and RPBE and ωB97M-V on a cluster": {"on_each_member's_sign": {"agree": 5, "disagree": 0}, "on_each_pair's_order": {"agree": 9, "disagree": 0, "too_close_to_tell": 1}}, "all methods": {"on_each_member's_sign": {"agree": 5, "disagree": 0}, "on_each_pair's_order": {"agree": 9, "disagree": 0, "too_close_to_tell": 1}}, "HSE06-D3(BJ) against r²SCAN+rVV10": {"on_each_member's_sign": {"agree": 5, "disagree": 0}, "on_each_pair's_order": {"agree": 9, "disagree": 0, "too_close_to_tell": 1}, "mean_difference": 0.046, "mean_absolute_difference_as_percent_of_the_mean_size": 4.4, "mean_absolute_difference_in_changes_between_members_as_percent_of_their_mean_size": 14.2}, "rev-vdW-DF2 against r²SCAN+rVV10": {"on_each_member's_sign": {"agree": 5, "disagree": 0}, "on_each_pair's_order": {"agree": 9, "disagree": 0, "too_close_to_tell": 1}, "mean_difference": -0.052, "mean_absolute_difference_as_percent_of_the_mean_size": 6.2, "mean_absolute_difference_in_changes_between_members_as_percent_of_their_mean_size": 13.0}, "RPBE against r²SCAN+rVV10": {"on_each_member's_sign": {"agree": 5, "disagree": 0}, "on_each_pair's_order": {"agree": 9, "disagree": 0, "too_close_to_tell": 1}, "mean_difference": -0.07, "mean_absolute_difference_as_percent_of_the_mean_size": 9.4, "mean_absolute_difference_in_changes_between_members_as_percent_of_their_mean_size": 15.7}, "CCSD(T) on a cluster against r²SCAN+rVV10": {"on_each_member's_sign": {"agree": 4, "disagree": 0}, "on_each_pair's_order": {"agree": 5, "disagree": 0, "too_close_to_tell": 1}, "mean_difference": 0.133, "mean_absolute_difference_as_percent_of_the_mean_size": 10.9, "mean_absolute_difference_in_changes_between_members_as_percent_of_their_mean_size": 41.1}, "ωB97M-V on a cluster against r²SCAN+rVV10": {"on_each_member's_sign": {"agree": 4, "disagree": 0}, "on_each_pair's_order": {"agree": 5, "disagree": 0, "too_close_to_tell": 1}, "mean_difference": 0.13, "mean_absolute_difference_as_percent_of_the_mean_size": 10.7, "mean_absolute_difference_in_changes_between_members_as_percent_of_their_mean_size": 20.9}}}, {"quantity": "the largest rise on the whole way from the reactants to the products, any desorption included, in eV", "methods_and_checks": [{"for": ["Br", "Cl", "I", "Me"], "about": "Plane-wave PAW DFT on slabs in VASP 6.6.1, with no zero-point terms. A learned potential proposed the structures, r²SCAN+rVV10 converged them, and any other method is a single point on those. This sort of step missed our check against measurements. Against 4 measured apparent activation energies, of silanes with silica's OH and of water with Al–CH₃, with zero-point terms added, r²SCAN+rVV10 was off by 0.27 eV on average (31% of their mean size), and too low in 2. On the same structures the error was 0.26 eV (30%) in HSE06-D3(BJ), 0.28 eV (33%) in rev-vdW-DF2, 0.48 eV (56%) in RPBE. Of 5 differences over 0.3 eV between those cases, r²SCAN+rVV10 had the right sign in 3, and was off by 0.45 eV (55%) on average. One reference was measured in supercritical CO₂, and one is our slope through two measured rates. No barrier of a metal precursor, or on a nitride, was checked. As a rough test of energies, one molecule's ligand exchanges in r²SCAN+rVV10 released this share of a whole cycle's measured heat, which includes the film's condensation: 72% for Al₂O₃. These checks, and any counts of repeated searches, are from calculations in our DFT code, another code. On our DFT code's structures for 81 cases, VASP's barriers and energies differed from that code's by a mean 0.016 eV in r²SCAN+rVV10 (1.4% of their mean size), by 0.009 eV or less in HSE06-D3(BJ) and RPBE (under 1%), and by 0.031 eV in rev-vdW-DF2 (3%). In the 38 quickest of 64 cases that were repeated whole, r²SCAN+rVV10's values differed by a median 0.013 eV (1%). But three of those searches ended with another path or site, and had values up to fourfold, or 1.5 eV, apart. RPBE has no dispersion term, so can put a state that dispersion binds, as it does a large adsorbed molecule, far too high. The methods' agreement is therefore also counted without it. A value “on a cluster” is a hybrid's on the slab, corrected to the named method on a cluster that is cut from it, and so isn't independent of that hybrid's."}, {"for": ["OMe"], "about": "Plane-wave PAW DFT on slabs in VASP 6.6.1, with no zero-point terms. A learned potential proposed the structures, r²SCAN+rVV10 converged them, and any other method is a single point on those. This sort of step missed our check against measurements. Against 4 measured apparent activation energies, of silanes with silica's OH and of water with Al–CH₃, with zero-point terms added, r²SCAN+rVV10 was off by 0.27 eV on average (31% of their mean size), and too low in 2. On the same structures the error was 0.26 eV (30%) in HSE06-D3(BJ), 0.28 eV (33%) in rev-vdW-DF2, 0.48 eV (56%) in RPBE. Of 5 differences over 0.3 eV between those cases, r²SCAN+rVV10 had the right sign in 3, and was off by 0.45 eV (55%) on average. One reference was measured in supercritical CO₂, and one is our slope through two measured rates. No barrier of a metal precursor, or on a nitride, was checked. As a rough test of energies, one molecule's ligand exchanges in r²SCAN+rVV10 released this share of a whole cycle's measured heat, which includes the film's condensation: 72% for Al₂O₃. These checks, and any counts of repeated searches, are from calculations in our DFT code, another code. On our DFT code's structures for 81 cases, VASP's barriers and energies differed from that code's by a mean 0.016 eV in r²SCAN+rVV10 (1.4% of their mean size), by 0.009 eV or less in HSE06-D3(BJ) and RPBE (under 1%), and by 0.031 eV in rev-vdW-DF2 (3%). In the 38 quickest of 64 cases that were repeated whole, r²SCAN+rVV10's values differed by a median 0.013 eV (1%). But three of those searches ended with another path or site, and had values up to fourfold, or 1.5 eV, apart. RPBE has no dispersion term, so can put a state that dispersion binds, as it does a large adsorbed molecule, far too high. The methods' agreement is therefore also counted without it."}], "members": [{"member": "Br", "r²SCAN+rVV10": 1.56, "CCSD(T) on a cluster": 1.44, "HSE06-D3(BJ)": 1.55, "rev-vdW-DF2": 1.41, "RPBE": 1.05, "ωB97M-V on a cluster": 1.54}, {"member": "Cl", "r²SCAN+rVV10": 1.47, "CCSD(T) on a cluster": 1.31, "HSE06-D3(BJ)": 1.4, "rev-vdW-DF2": 1.3, "RPBE": 0.9, "ωB97M-V on a cluster": 1.42}, {"member": "I", "note": "Its own record lists a doubt.", "r²SCAN+rVV10": 1.49, "CCSD(T) on a cluster": 1.4, "HSE06-D3(BJ)": 1.58, "rev-vdW-DF2": 1.36, "RPBE": 1.05, "ωB97M-V on a cluster": 1.52}, {"member": "Me", "r²SCAN+rVV10": 1.55, "CCSD(T) on a cluster": 1.81, "HSE06-D3(BJ)": 1.69, "rev-vdW-DF2": 1.53, "RPBE": 1.43, "ωB97M-V on a cluster": 1.74}, {"member": "OMe", "r²SCAN+rVV10": 1.04, "HSE06-D3(BJ)": 0.95, "rev-vdW-DF2": 0.98, "RPBE": 0.42}], "agreement": {"margin": 0.03, "all methods but CCSD(T) on a cluster and RPBE and ωB97M-V on a cluster": {"on_each_member's_sign": {"agree": 5, "disagree": 0}, "on_each_pair's_order": {"agree": 7, "disagree": 0, "too_close_to_tell": 3}}, "all methods": {"on_each_member's_sign": {"agree": 5, "disagree": 0}, "on_each_pair's_order": {"agree": 7, "disagree": 0, "too_close_to_tell": 3}}, "HSE06-D3(BJ) against r²SCAN+rVV10": {"on_each_member's_sign": {"agree": 5, "disagree": 0}, "on_each_pair's_order": {"agree": 7, "disagree": 0, "too_close_to_tell": 3}, "mean_difference": 0.012, "mean_absolute_difference_as_percent_of_the_mean_size": 5.6, "mean_absolute_difference_in_changes_between_members_as_percent_of_their_mean_size": 55.4}, "rev-vdW-DF2 against r²SCAN+rVV10": {"on_each_member's_sign": {"agree": 5, "disagree": 0}, "on_each_pair's_order": {"agree": 8, "disagree": 0, "too_close_to_tell": 2}, "mean_difference": -0.106, "mean_absolute_difference_as_percent_of_the_mean_size": 7.5, "mean_absolute_difference_in_changes_between_members_as_percent_of_their_mean_size": 34.8}, "RPBE against r²SCAN+rVV10": {"on_each_member's_sign": {"agree": 5, "disagree": 0}, "on_each_pair's_order": {"agree": 7, "disagree": 0, "too_close_to_tell": 3}, "mean_difference": -0.452, "mean_absolute_difference_as_percent_of_the_mean_size": 31.8, "mean_absolute_difference_in_changes_between_members_as_percent_of_their_mean_size": 100.9}, "CCSD(T) on a cluster against r²SCAN+rVV10": {"on_each_member's_sign": {"agree": 4, "disagree": 0}, "on_each_pair's_order": {"agree": 4, "disagree": 0, "too_close_to_tell": 2}, "mean_difference": -0.0275, "mean_absolute_difference_as_percent_of_the_mean_size": 10.4, "mean_absolute_difference_in_changes_between_members_as_percent_of_their_mean_size": 390.9}, "ωB97M-V on a cluster against r²SCAN+rVV10": {"on_each_member's_sign": {"agree": 4, "disagree": 0}, "on_each_pair's_order": {"agree": 3, "disagree": 0, "too_close_to_tell": 3}, "mean_difference": 0.0375, "mean_absolute_difference_as_percent_of_the_mean_size": 4.8, "mean_absolute_difference_in_changes_between_members_as_percent_of_their_mean_size": 233.3}}}, {"quantity": "the saddle's energy from the gas, in eV", "methods_and_checks": [{"for": ["Br", "Cl", "I", "Me"], "about": "Plane-wave PAW DFT on slabs in VASP 6.6.1, with no zero-point terms. A learned potential proposed the structures, r²SCAN+rVV10 converged them, and any other method is a single point on those. This sort of step missed our check against measurements. Against 4 measured apparent activation energies, of silanes with silica's OH and of water with Al–CH₃, with zero-point terms added, r²SCAN+rVV10 was off by 0.27 eV on average (31% of their mean size), and too low in 2. On the same structures the error was 0.26 eV (30%) in HSE06-D3(BJ), 0.28 eV (33%) in rev-vdW-DF2, 0.48 eV (56%) in RPBE. Of 5 differences over 0.3 eV between those cases, r²SCAN+rVV10 had the right sign in 3, and was off by 0.45 eV (55%) on average. One reference was measured in supercritical CO₂, and one is our slope through two measured rates. No barrier of a metal precursor, or on a nitride, was checked. As a rough test of energies, one molecule's ligand exchanges in r²SCAN+rVV10 released this share of a whole cycle's measured heat, which includes the film's condensation: 72% for Al₂O₃. These checks, and any counts of repeated searches, are from calculations in our DFT code, another code. On our DFT code's structures for 81 cases, VASP's barriers and energies differed from that code's by a mean 0.016 eV in r²SCAN+rVV10 (1.4% of their mean size), by 0.009 eV or less in HSE06-D3(BJ) and RPBE (under 1%), and by 0.031 eV in rev-vdW-DF2 (3%). In the 38 quickest of 64 cases that were repeated whole, r²SCAN+rVV10's values differed by a median 0.013 eV (1%). But three of those searches ended with another path or site, and had values up to fourfold, or 1.5 eV, apart. RPBE has no dispersion term, so can put a state that dispersion binds, as it does a large adsorbed molecule, far too high. The methods' agreement is therefore also counted without it. A value “on a cluster” is a hybrid's on the slab, corrected to the named method on a cluster that is cut from it, and so isn't independent of that hybrid's."}, {"for": ["OMe"], "about": "Plane-wave PAW DFT on slabs in VASP 6.6.1, with no zero-point terms. A learned potential proposed the structures, r²SCAN+rVV10 converged them, and any other method is a single point on those. This sort of step missed our check against measurements. Against 4 measured apparent activation energies, of silanes with silica's OH and of water with Al–CH₃, with zero-point terms added, r²SCAN+rVV10 was off by 0.27 eV on average (31% of their mean size), and too low in 2. On the same structures the error was 0.26 eV (30%) in HSE06-D3(BJ), 0.28 eV (33%) in rev-vdW-DF2, 0.48 eV (56%) in RPBE. Of 5 differences over 0.3 eV between those cases, r²SCAN+rVV10 had the right sign in 3, and was off by 0.45 eV (55%) on average. One reference was measured in supercritical CO₂, and one is our slope through two measured rates. No barrier of a metal precursor, or on a nitride, was checked. As a rough test of energies, one molecule's ligand exchanges in r²SCAN+rVV10 released this share of a whole cycle's measured heat, which includes the film's condensation: 72% for Al₂O₃. These checks, and any counts of repeated searches, are from calculations in our DFT code, another code. On our DFT code's structures for 81 cases, VASP's barriers and energies differed from that code's by a mean 0.016 eV in r²SCAN+rVV10 (1.4% of their mean size), by 0.009 eV or less in HSE06-D3(BJ) and RPBE (under 1%), and by 0.031 eV in rev-vdW-DF2 (3%). In the 38 quickest of 64 cases that were repeated whole, r²SCAN+rVV10's values differed by a median 0.013 eV (1%). But three of those searches ended with another path or site, and had values up to fourfold, or 1.5 eV, apart. RPBE has no dispersion term, so can put a state that dispersion binds, as it does a large adsorbed molecule, far too high. The methods' agreement is therefore also counted without it."}], "members": [{"member": "Br", "r²SCAN+rVV10": 0.11, "CCSD(T) on a cluster": 0.39, "HSE06-D3(BJ)": 0.25, "rev-vdW-DF2": 0.2, "RPBE": 0.72, "ωB97M-V on a cluster": 0.34}, {"member": "Cl", "r²SCAN+rVV10": -0.07, "CCSD(T) on a cluster": 0.05, "HSE06-D3(BJ)": -0.03, "rev-vdW-DF2": -0.06, "RPBE": 0.25, "ωB97M-V on a cluster": 0.08}, {"member": "I", "note": "Its own record lists a doubt. Its saddle is very loose, or another motion's.", "r²SCAN+rVV10": 0.26, "CCSD(T) on a cluster": 0.56, "HSE06-D3(BJ)": 0.4, "rev-vdW-DF2": 0.36, "RPBE": 0.86, "ωB97M-V on a cluster": 0.45}, {"member": "Me", "r²SCAN+rVV10": 0.76, "CCSD(T) on a cluster": 1.1, "HSE06-D3(BJ)": 0.96, "rev-vdW-DF2": 0.82, "RPBE": 1.14, "ωB97M-V on a cluster": 1.02}, {"member": "OMe", "r²SCAN+rVV10": -0.63, "HSE06-D3(BJ)": -0.44, "rev-vdW-DF2": -0.51, "RPBE": 0.09}], "agreement": {"margin": 0.03, "all methods but CCSD(T) on a cluster and RPBE and ωB97M-V on a cluster": {"on_each_member's_sign": {"agree": 4, "disagree": 0, "too_close_to_tell": 1}, "on_each_pair's_order": {"agree": 10, "disagree": 0}}, "all methods": {"on_each_member's_sign": {"agree": 3, "disagree": 2}, "on_each_pair's_order": {"agree": 10, "disagree": 0}}, "HSE06-D3(BJ) against r²SCAN+rVV10": {"on_each_member's_sign": {"agree": 4, "disagree": 0, "too_close_to_tell": 1}, "on_each_pair's_order": {"agree": 10, "disagree": 0}, "mean_difference": 0.142, "mean_absolute_difference_as_percent_of_the_mean_size": 38.8, "mean_absolute_difference_in_changes_between_members_as_percent_of_their_mean_size": 11.9}, "rev-vdW-DF2 against r²SCAN+rVV10": {"on_each_member's_sign": {"agree": 5, "disagree": 0}, "on_each_pair's_order": {"agree": 10, "disagree": 0}, "mean_difference": 0.076, "mean_absolute_difference_as_percent_of_the_mean_size": 20.8, "mean_absolute_difference_in_changes_between_members_as_percent_of_their_mean_size": 8.4}, "RPBE against r²SCAN+rVV10": {"on_each_member's_sign": {"agree": 3, "disagree": 2}, "on_each_pair's_order": {"agree": 10, "disagree": 0}, "mean_difference": 0.526, "mean_absolute_difference_as_percent_of_the_mean_size": 143.7, "mean_absolute_difference_in_changes_between_members_as_percent_of_their_mean_size": 33.1}, "CCSD(T) on a cluster against r²SCAN+rVV10": {"on_each_member's_sign": {"agree": 3, "disagree": 1}, "on_each_pair's_order": {"agree": 6, "disagree": 0}, "mean_difference": 0.26, "mean_absolute_difference_as_percent_of_the_mean_size": 86.7, "mean_absolute_difference_in_changes_between_members_as_percent_of_their_mean_size": 25.8}, "ωB97M-V on a cluster against r²SCAN+rVV10": {"on_each_member's_sign": {"agree": 3, "disagree": 1}, "on_each_pair's_order": {"agree": 6, "disagree": 0}, "mean_difference": 0.208, "mean_absolute_difference_as_percent_of_the_mean_size": 69.2, "mean_absolute_difference_in_changes_between_members_as_percent_of_their_mean_size": 14.0}}}, {"quantity": "the adsorption energy, in eV", "methods_and_checks": [{"for": ["Br", "Cl", "I", "Me"], "about": "Plane-wave PAW DFT on slabs in VASP 6.6.1, with no zero-point terms. A learned potential proposed the structures, r²SCAN+rVV10 converged them, and any other method is a single point on those. This sort of step missed our check against measurements. Against 4 measured apparent activation energies, of silanes with silica's OH and of water with Al–CH₃, with zero-point terms added, r²SCAN+rVV10 was off by 0.27 eV on average (31% of their mean size), and too low in 2. On the same structures the error was 0.26 eV (30%) in HSE06-D3(BJ), 0.28 eV (33%) in rev-vdW-DF2, 0.48 eV (56%) in RPBE. Of 5 differences over 0.3 eV between those cases, r²SCAN+rVV10 had the right sign in 3, and was off by 0.45 eV (55%) on average. One reference was measured in supercritical CO₂, and one is our slope through two measured rates. No barrier of a metal precursor, or on a nitride, was checked. As a rough test of energies, one molecule's ligand exchanges in r²SCAN+rVV10 released this share of a whole cycle's measured heat, which includes the film's condensation: 72% for Al₂O₃. These checks, and any counts of repeated searches, are from calculations in our DFT code, another code. On our DFT code's structures for 81 cases, VASP's barriers and energies differed from that code's by a mean 0.016 eV in r²SCAN+rVV10 (1.4% of their mean size), by 0.009 eV or less in HSE06-D3(BJ) and RPBE (under 1%), and by 0.031 eV in rev-vdW-DF2 (3%). In the 38 quickest of 64 cases that were repeated whole, r²SCAN+rVV10's values differed by a median 0.013 eV (1%). But three of those searches ended with another path or site, and had values up to fourfold, or 1.5 eV, apart. RPBE has no dispersion term, so can put a state that dispersion binds, as it does a large adsorbed molecule, far too high. The methods' agreement is therefore also counted without it. A value “on a cluster” is a hybrid's on the slab, corrected to the named method on a cluster that is cut from it, and so isn't independent of that hybrid's."}, {"for": ["OMe"], "about": "Plane-wave PAW DFT on slabs in VASP 6.6.1, with no zero-point terms. A learned potential proposed the structures, r²SCAN+rVV10 converged them, and any other method is a single point on those. This sort of step missed our check against measurements. Against 4 measured apparent activation energies, of silanes with silica's OH and of water with Al–CH₃, with zero-point terms added, r²SCAN+rVV10 was off by 0.27 eV on average (31% of their mean size), and too low in 2. On the same structures the error was 0.26 eV (30%) in HSE06-D3(BJ), 0.28 eV (33%) in rev-vdW-DF2, 0.48 eV (56%) in RPBE. Of 5 differences over 0.3 eV between those cases, r²SCAN+rVV10 had the right sign in 3, and was off by 0.45 eV (55%) on average. One reference was measured in supercritical CO₂, and one is our slope through two measured rates. No barrier of a metal precursor, or on a nitride, was checked. As a rough test of energies, one molecule's ligand exchanges in r²SCAN+rVV10 released this share of a whole cycle's measured heat, which includes the film's condensation: 72% for Al₂O₃. These checks, and any counts of repeated searches, are from calculations in our DFT code, another code. On our DFT code's structures for 81 cases, VASP's barriers and energies differed from that code's by a mean 0.016 eV in r²SCAN+rVV10 (1.4% of their mean size), by 0.009 eV or less in HSE06-D3(BJ) and RPBE (under 1%), and by 0.031 eV in rev-vdW-DF2 (3%). In the 38 quickest of 64 cases that were repeated whole, r²SCAN+rVV10's values differed by a median 0.013 eV (1%). But three of those searches ended with another path or site, and had values up to fourfold, or 1.5 eV, apart. RPBE has no dispersion term, so can put a state that dispersion binds, as it does a large adsorbed molecule, far too high. The methods' agreement is therefore also counted without it."}], "members": [{"member": "Br", "r²SCAN+rVV10": -1.04, "CCSD(T) on a cluster": -0.87, "HSE06-D3(BJ)": -0.89, "rev-vdW-DF2": -0.86, "RPBE": -0.33, "ωB97M-V on a cluster": -0.95}, {"member": "Cl", "r²SCAN+rVV10": -1.09, "CCSD(T) on a cluster": -1.0, "HSE06-D3(BJ)": -1.03, "rev-vdW-DF2": -0.97, "RPBE": -0.65, "ωB97M-V on a cluster": -1.02}, {"member": "I", "note": "Its own record lists a doubt.", "r²SCAN+rVV10": -0.88, "CCSD(T) on a cluster": -0.7, "HSE06-D3(BJ)": -0.75, "rev-vdW-DF2": -0.7, "RPBE": -0.19, "ωB97M-V on a cluster": -0.8}, {"member": "Me", "r²SCAN+rVV10": -0.79, "CCSD(T) on a cluster": -0.71, "HSE06-D3(BJ)": -0.73, "rev-vdW-DF2": -0.71, "RPBE": -0.29, "ωB97M-V on a cluster": -0.73}, {"member": "OMe", "r²SCAN+rVV10": -0.98, "HSE06-D3(BJ)": -0.87, "rev-vdW-DF2": -0.89, "RPBE": -0.33}], "agreement": {"margin": 0.03, "all methods but CCSD(T) on a cluster and RPBE and ωB97M-V on a cluster": {"on_each_member's_sign": {"agree": 5, "disagree": 0}, "on_each_pair's_order": {"agree": 8, "disagree": 0, "too_close_to_tell": 2}}, "all methods": {"on_each_member's_sign": {"agree": 5, "disagree": 0}, "on_each_pair's_order": {"agree": 8, "disagree": 1, "too_close_to_tell": 1}}, "HSE06-D3(BJ) against r²SCAN+rVV10": {"on_each_member's_sign": {"agree": 5, "disagree": 0}, "on_each_pair's_order": {"agree": 8, "disagree": 0, "too_close_to_tell": 2}, "mean_difference": 0.102, "mean_absolute_difference_as_percent_of_the_mean_size": 10.7, "mean_absolute_difference_in_changes_between_members_as_percent_of_their_mean_size": 32.9}, "rev-vdW-DF2 against r²SCAN+rVV10": {"on_each_member's_sign": {"agree": 5, "disagree": 0}, "on_each_pair's_order": {"agree": 8, "disagree": 0, "too_close_to_tell": 2}, "mean_difference": 0.13, "mean_absolute_difference_as_percent_of_the_mean_size": 13.6, "mean_absolute_difference_in_changes_between_members_as_percent_of_their_mean_size": 38.2}, "RPBE against r²SCAN+rVV10": {"on_each_member's_sign": {"agree": 5, "disagree": 0}, "on_each_pair's_order": {"agree": 8, "disagree": 1, "too_close_to_tell": 1}, "mean_difference": 0.598, "mean_absolute_difference_as_percent_of_the_mean_size": 62.6, "mean_absolute_difference_in_changes_between_members_as_percent_of_their_mean_size": 96.1}, "CCSD(T) on a cluster against r²SCAN+rVV10": {"on_each_member's_sign": {"agree": 4, "disagree": 0}, "on_each_pair's_order": {"agree": 5, "disagree": 0, "too_close_to_tell": 1}, "mean_difference": 0.13, "mean_absolute_difference_as_percent_of_the_mean_size": 13.7, "mean_absolute_difference_in_changes_between_members_as_percent_of_their_mean_size": 35.8}, "ωB97M-V on a cluster against r²SCAN+rVV10": {"on_each_member's_sign": {"agree": 4, "disagree": 0}, "on_each_pair's_order": {"agree": 6, "disagree": 0}, "mean_difference": 0.075, "mean_absolute_difference_as_percent_of_the_mean_size": 7.9, "mean_absolute_difference_in_changes_between_members_as_percent_of_their_mean_size": 9.4}}}, {"quantity": "the reaction energy, in eV", "methods_and_checks": [{"for": ["Br", "Cl", "I", "Me"], "about": "Plane-wave PAW DFT on slabs in VASP 6.6.1, with no zero-point terms. A learned potential proposed the structures, r²SCAN+rVV10 converged them, and any other method is a single point on those. This sort of step missed our check against measurements. Against 4 measured apparent activation energies, of silanes with silica's OH and of water with Al–CH₃, with zero-point terms added, r²SCAN+rVV10 was off by 0.27 eV on average (31% of their mean size), and too low in 2. On the same structures the error was 0.26 eV (30%) in HSE06-D3(BJ), 0.28 eV (33%) in rev-vdW-DF2, 0.48 eV (56%) in RPBE. Of 5 differences over 0.3 eV between those cases, r²SCAN+rVV10 had the right sign in 3, and was off by 0.45 eV (55%) on average. One reference was measured in supercritical CO₂, and one is our slope through two measured rates. No barrier of a metal precursor, or on a nitride, was checked. As a rough test of energies, one molecule's ligand exchanges in r²SCAN+rVV10 released this share of a whole cycle's measured heat, which includes the film's condensation: 72% for Al₂O₃. These checks, and any counts of repeated searches, are from calculations in our DFT code, another code. On our DFT code's structures for 81 cases, VASP's barriers and energies differed from that code's by a mean 0.016 eV in r²SCAN+rVV10 (1.4% of their mean size), by 0.009 eV or less in HSE06-D3(BJ) and RPBE (under 1%), and by 0.031 eV in rev-vdW-DF2 (3%). In the 38 quickest of 64 cases that were repeated whole, r²SCAN+rVV10's values differed by a median 0.013 eV (1%). But three of those searches ended with another path or site, and had values up to fourfold, or 1.5 eV, apart. RPBE has no dispersion term, so can put a state that dispersion binds, as it does a large adsorbed molecule, far too high. The methods' agreement is therefore also counted without it. A value “on a cluster” is a hybrid's on the slab, corrected to the named method on a cluster that is cut from it, and so isn't independent of that hybrid's."}, {"for": ["OMe"], "about": "Plane-wave PAW DFT on slabs in VASP 6.6.1, with no zero-point terms. A learned potential proposed the structures, r²SCAN+rVV10 converged them, and any other method is a single point on those. This sort of step missed our check against measurements. Against 4 measured apparent activation energies, of silanes with silica's OH and of water with Al–CH₃, with zero-point terms added, r²SCAN+rVV10 was off by 0.27 eV on average (31% of their mean size), and too low in 2. On the same structures the error was 0.26 eV (30%) in HSE06-D3(BJ), 0.28 eV (33%) in rev-vdW-DF2, 0.48 eV (56%) in RPBE. Of 5 differences over 0.3 eV between those cases, r²SCAN+rVV10 had the right sign in 3, and was off by 0.45 eV (55%) on average. One reference was measured in supercritical CO₂, and one is our slope through two measured rates. No barrier of a metal precursor, or on a nitride, was checked. As a rough test of energies, one molecule's ligand exchanges in r²SCAN+rVV10 released this share of a whole cycle's measured heat, which includes the film's condensation: 72% for Al₂O₃. These checks, and any counts of repeated searches, are from calculations in our DFT code, another code. On our DFT code's structures for 81 cases, VASP's barriers and energies differed from that code's by a mean 0.016 eV in r²SCAN+rVV10 (1.4% of their mean size), by 0.009 eV or less in HSE06-D3(BJ) and RPBE (under 1%), and by 0.031 eV in rev-vdW-DF2 (3%). In the 38 quickest of 64 cases that were repeated whole, r²SCAN+rVV10's values differed by a median 0.013 eV (1%). But three of those searches ended with another path or site, and had values up to fourfold, or 1.5 eV, apart. RPBE has no dispersion term, so can put a state that dispersion binds, as it does a large adsorbed molecule, far too high. The methods' agreement is therefore also counted without it."}], "members": [{"member": "Br", "r²SCAN+rVV10": 0.52, "CCSD(T) on a cluster": 0.56, "HSE06-D3(BJ)": 0.65, "rev-vdW-DF2": 0.55, "RPBE": 0.56, "ωB97M-V on a cluster": 0.59}, {"member": "Cl", "r²SCAN+rVV10": 0.38, "CCSD(T) on a cluster": 0.31, "HSE06-D3(BJ)": 0.36, "rev-vdW-DF2": 0.33, "RPBE": 0.18, "ωB97M-V on a cluster": 0.41}, {"member": "I", "note": "Its own record lists a doubt.", "r²SCAN+rVV10": 0.61, "CCSD(T) on a cluster": 0.7, "HSE06-D3(BJ)": 0.83, "rev-vdW-DF2": 0.66, "RPBE": 0.63, "ωB97M-V on a cluster": 0.72}, {"member": "Me", "r²SCAN+rVV10": -0.93, "CCSD(T) on a cluster": -0.82, "HSE06-D3(BJ)": -0.78, "rev-vdW-DF2": -0.84, "RPBE": -0.86, "ωB97M-V on a cluster": -0.84}, {"member": "OMe", "r²SCAN+rVV10": 0.01, "HSE06-D3(BJ)": -0.02, "rev-vdW-DF2": 0.01, "RPBE": -0.23}], "agreement": {"margin": 0.03, "all methods but CCSD(T) on a cluster and RPBE and ωB97M-V on a cluster": {"on_each_member's_sign": {"agree": 4, "disagree": 0, "too_close_to_tell": 1}, "on_each_pair's_order": {"agree": 10, "disagree": 0}}, "all methods": {"on_each_member's_sign": {"agree": 4, "disagree": 0, "too_close_to_tell": 1}, "on_each_pair's_order": {"agree": 10, "disagree": 0}}, "HSE06-D3(BJ) against r²SCAN+rVV10": {"on_each_member's_sign": {"agree": 4, "disagree": 0, "too_close_to_tell": 1}, "on_each_pair's_order": {"agree": 10, "disagree": 0}, "mean_difference": 0.09, "mean_absolute_difference_as_percent_of_the_mean_size": 22.4, "mean_absolute_difference_in_changes_between_members_as_percent_of_their_mean_size": 18.7}, "rev-vdW-DF2 against r²SCAN+rVV10": {"on_each_member's_sign": {"agree": 4, "disagree": 0, "too_close_to_tell": 1}, "on_each_pair's_order": {"agree": 10, "disagree": 0}, "mean_difference": 0.024, "mean_absolute_difference_as_percent_of_the_mean_size": 9.0, "mean_absolute_difference_in_changes_between_members_as_percent_of_their_mean_size": 9.2}, "RPBE against r²SCAN+rVV10": {"on_each_member's_sign": {"agree": 4, "disagree": 0, "too_close_to_tell": 1}, "on_each_pair's_order": {"agree": 10, "disagree": 0}, "mean_difference": -0.062, "mean_absolute_difference_as_percent_of_the_mean_size": 23.3, "mean_absolute_difference_in_changes_between_members_as_percent_of_their_mean_size": 24.0}, "CCSD(T) on a cluster against r²SCAN+rVV10": {"on_each_member's_sign": {"agree": 4, "disagree": 0}, "on_each_pair's_order": {"agree": 6, "disagree": 0}, "mean_difference": 0.0425, "mean_absolute_difference_as_percent_of_the_mean_size": 12.7, "mean_absolute_difference_in_changes_between_members_as_percent_of_their_mean_size": 12.4}, "ωB97M-V on a cluster against r²SCAN+rVV10": {"on_each_member's_sign": {"agree": 4, "disagree": 0}, "on_each_pair's_order": {"agree": 6, "disagree": 0}, "mean_difference": 0.075, "mean_absolute_difference_as_percent_of_the_mean_size": 12.3, "mean_absolute_difference_in_changes_between_members_as_percent_of_their_mean_size": 5.5}}}]}